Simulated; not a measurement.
{"formula": "C17H17ClIN3O", "space_group": "Cc", "property": "spin–orbit splittings at the band edges", "method": {"name": "r²SCAN with spin–orbit coupling", "program": "dft", "known_error": "In our tests on 11 semiconductors with no atom heavier than tellurium, r²SCAN's split-off energies were typically 5% under the measured ones (in Carrier and Wei, arXiv:cond-mat/0403409), while its gaps are usually too narrow, and its spin splittings have had only one test against measurement (Sakano et al., arXiv:1205.3005)."}, "notes": ["The bands, and so the gap, were made self-consistent with spin–orbit coupling, with no atom moved.", "Coordinates of k are in the reciprocal axes of the conventional cell.", "The remaining notes are on the crystal's structure and ground state.", "In a crystal of molecules, the gap in r²SCAN+rVV10 was typically 35 to 45% narrower than by G₀W₀ in our tests.", "With spin–orbit coupling a gap in r²SCAN+rVV10 is usually too narrow, so it needn't be nearer the real one than the gap without."], "caution": "The crystal's structure or ground state is in some doubt; see the notes after the results.", "structure": {"cell": {"a": 11.208, "b": 18.67, "c": 9.362, "beta": 115.14}, "sites": [["C", "4a", 0.0236, 0.0182, 0.0144], ["C", "4a", -0.0042, 0.4213, 0.2898], ["C", "4a", 0.1035, 0.1342, 0.9802], ["C", "4a", 0.1148, 0.0601, 0.9875], ["C", "4a", 0.1231, 0.171, 0.4941], ["C", "4a", 0.16, 0.4576, 0.1843], ["C", "4a", 0.1713, 0.1768, 0.6569], ["C", "4a", 0.1941, 0.1362, 0.4238], ["C", "4a", 0.2428, 0.4187, 0.1403], ["C", "4a", 0.2839, 0.2874, 0.1335], ["C", "4a", 0.2924, 0.1463, 0.751], ["C", "4a", 0.3407, 0.4413, 0.0822], ["C", "4a", 0.3157, 0.1065, 0.5196], ["C", "4a", 0.3653, 0.1111, 0.6834], ["C", "4a", 0.4089, 0.3736, 0.528], ["C", "4a", 0.4213, 0.448, 0.5357], ["C", "4a", 0.5, 0.3327, 0.5], ["H", "4a", 0.0339, 0.0395, 0.5187], ["H", "4a", 0.0316, 0.3992, 0.4089], ["H", "4a", 0.1766, 0.1657, 0.9621], ["H", "4a", 0.1957, 0.0343, 0.9733], ["H", "4a", 0.1418, 0.4856, 0.6869], ["H", "4a", 0.116, 0.2068, 0.7077], ["H", "4a", 0.1552, 0.1322, 0.2966], ["H", "4a", 0.2621, 0.2412, 0.1885], ["H", "4a", 0.2453, 0.2808, 0.0057], ["H", "4a", 0.3211, 0.4148, 0.9695], ["H", "4a", 0.3291, 0.3491, 0.5468], ["H", "4a", 0.3329, 0.1507, 0.8787], ["H", "4a", 0.3899, 0.2957, 0.1842], ["H", "4a", 0.3722, 0.0809, 0.464], ["H", "4a", 0.4402, 0.4266, 0.169], ["H", "4a", 0.4911, 0.2747, 0.4957], ["H", "4a", 0.4902, 0.0202, 0.7963], ["O", "4a", 0.3274, 0.4835, 0.5647], ["N", "4a", 0.0961, 0.4082, 0.2314], ["N", "4a", 0.1319, 0.3421, 0.2198], ["N", "4a", 0.2213, 0.3496, 0.1646], ["I", "4a", 0.0168, 0.3654, 0.7341], ["Cl", "4a", -0.0298, 0.2081, 0.3778]], "relaxed_in": "r²SCAN+rVV10", "starting_structure": "a measured one from the Crystallography Open Database"}, "values": {"r²SCAN_gap_without_the_coupling_eV": 2.75, "r²SCAN_gap_with_the_coupling_eV": 2.51, "valence_top_at": "near k = (0, 0.67, 0)", "conduction_bottom_at": "near k = (0.25, 0.08, −0.5)", "valence_spin_splitting_meV": 22, "valence_spin_splitting_coefficient_α_eV_Å": 0.11, "conduction_spin_splitting_meV": 0}, "ground_state": {"method": "r²SCAN+rVV10", "program": "dft", "energy_above_hull_meV_per_atom": 277, "magnetic_order": "none"}, "notes_on_the_results": {"notes": ["Without the coupling, neither edge is a threefold level that lies clear of the other bands, so no split-off energy is given.", "Spins at the valence edge: the band's two branches lie 22 meV apart. The edge lies 0.112 Å⁻¹ from the zone-boundary point k = (0, 1, 0), where time reversal makes them meet, and 5.1 meV higher than the band there. Near that point they part by 2αk, with a linear coefficient α of 0.11 eV Å along [0 1 0], 0.07 along [2 0 3], and next to nothing at right angles to both. The spins keep mostly to one axis, roughly along [1 0 3]. Their component along it makes up 93% of their squared length, with each direction of k weighted by its splitting squared. But the spin–orbit field that splits the branches keeps less to one axis than the spins do, since they follow it more fully along some axes than along others. The field's share, which is the largest α² over the sum of α² along α's three principal axes, is 72%, and counts as the overall share. Rashba's pattern makes up 71% of the spins' squared length, with the same weights.", "Spins at the conduction edge: the band's two branches lie within 1 meV of each other. The edge lies 0.157 Å⁻¹ from the zone-boundary point k = (0, 0, 0.5), where time reversal makes them meet, and 6.9 meV lower than the band there. That is more than the splitting, so the edge has been moved by something else, and no linear coefficient describes it.", "The remaining notes are on the crystal's structure and ground state.", "The crystal's relaxation moved far from the starting structure.", "Its volume ends 6% smaller than in the measured structure from which it began. The calculation leaves out thermal and zero-point expansion."]}, "run_times": {"this_property": ["r²SCAN single point, 2 runs (80 atoms): 15 s (48 k-points) and 22 s (18 k-points) on 16 vCPUs.", "r²SCAN single point with band energies, 2 runs (80 atoms, 18 k-points): 35 s (bands at 32 k-points) and 41 s (bands at 45 k-points) on 16 vCPUs (Intel Xeon).", "r²SCAN+SOC single point with band energies (80 atoms, 18 k-points, with a search for the band edges over many further k-points): 4.4 min on 16 vCPUs (Intel Xeon).", "Together these used 1.7 vCPU-hours."]}}